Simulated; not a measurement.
{"formula": "CaPdAgAu", "space_group": "I-4m2", "property": "electric field gradients and quadrupole couplings", "method": {"name": "r²SCAN", "program": "our DFT code", "known_error": "These runs use's own PAW data, which differ from the ground state's."}, "notes": ["The gradients are for atoms at rest. Vzz is the tensor's principal value of largest size. A coupling is the size of eQVzz/h, for the isotope's tabulated quadrupole moment Q (Stone, IAEA, INDC(NDS)-0833, 2021).", "Spin–orbit coupling is left out, which can move the gradients at and beside Au. In our tests it moved some heavy elements' by next to nothing, and Bi's in Bi₂Se₃ by over half."], "caution": "Some of these results are doubtful; see the notes after them.", "structure": {"cell": {"a": 4.235, "c": 8.348}, "sites": [["Ca", "2a", 0, 0, 0], ["Pd", "2c", 0, 0.5, 0.25], ["Ag", "2b", 0, 0, 0.5], ["Au", "2d", 0, 0.5, 0.75]], "relaxed_in": "r²SCAN", "starting_structure": "a calculated one from the Alexandria database"}, "values": {"sites": {"Ca": {"Vzz_1e21_V_per_m2": -1.57, "asymmetry": 0.0, "isotope": "43Ca", "quadrupole_coupling_size_MHz": 1.55, "highest_NQR_line_MHz": 0.333}, "Pd": {"Vzz_1e21_V_per_m2": 6.86, "asymmetry": 0.0, "isotope": "105Pd", "quadrupole_coupling_size_MHz": 109, "highest_NQR_line_MHz": 32.8}, "Ag": {"Vzz_1e21_V_per_m2": -11.4, "asymmetry": 0.0}, "Au": {"Vzz_1e21_V_per_m2": 18.9, "asymmetry": 0.0, "Vzz_axis": "along c", "isotope": "197Au", "quadrupole_coupling_size_MHz": 250, "highest_NQR_line_MHz": 125}}}, "ground_state": {"method": "r²SCAN", "program": "our DFT code", "energy_above_hull_meV_per_atom": 74, "magnetic_order": "none"}, "notes_on_the_results": {"notes": ["By Löwdin's projections in our DFT code, Au's d orbitals hold 9.70 electrons, and dxy + dx²−y² − (dxz + dyz)/2 − dz² is +0.01, with z along the axis of Vzz. These counts move charge from anions to cations, so they compare only between sites with like neighbours, and to about 0.03 electron. A positive imbalance makes Vzz more positive, but uneven p orbitals, which aren't counted, often outweigh it.", "The gradient at Pd is what is left of large parts that cancel. In our repeats of gradients over 0.3 × 10²¹ V/m² that passed our other checks, our DFT code's and VASP's sizes differed by over a quarter at 3 of 36 sites of Pd.", "The gradient at Au is less sure than the known error says. Those of linear gold(I) were 11 to 38% too small, and those of square-planar gold(III) up to 1.9 mm/s off, most of all where the measured one is near zero.", "At Ca, Pd and Ag, a coarser mesh of k-points may change the gradient by up to a quarter, or by 0.04 × 10²¹ V/m² where it is small."]}, "run_times": {"this_property": ["Our DFT code, r²SCAN single point with electric field gradients (4 atoms, 16,000 k-points): 3.5 min on 4 vCPUs (Intel Xeon).", "Our DFT code, r²SCAN single point with electric field gradients on a coarser k-mesh as a check (4 atoms, 5,488 k-points): 71 s on 4 vCPUs (Intel Xeon).", "Our DFT code, r²SCAN single point (4 atoms, 3,200 k-points): 37 s on 4 vCPUs (AMD EPYC).", "Together these used 21 vCPU-minutes."]}}